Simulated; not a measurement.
{"formula": "Fe3Zn", "space_group": "Cmmm", "property": "orbital make-up of the electronic states", "method": {"name": "r²SCAN, with Löwdin's projections of the states", "program": "our DFT code", "known_error": "In our tests on 61 crystals, our DFT code and VASP agreed within 0.05 eV on a centre and 1 point on a share nine times in ten, but another choice of orbitals often changes a share by 10 to 60% of itself, and typically moves a centre by 0.1 eV, or by 0.3 for an early metal's d and 0.7 for a metal's p."}, "notes": ["Our DFT code projects the states on free atoms' orbitals, made orthogonal by Löwdin's method, and our own script averages over energy, so counts and shares are approximate.", "A shell's centre is the mean energy of the middle 80% of its filled states, over all its element's atoms, and its marks are the means around their 10% and 90% points. Its count includes its share of the bonds, so a formally empty shell has one too.", "In our tests against measurement (in arXiv:1505.05245 and arXiv:2007.11150), r²SCAN put the d states of Zn and Cd 1.6 to 3.2 eV too high.", "Energies are from the Fermi level, and states are counted down to −12 eV, or −17 for Zn 3d. A shell may have gaps between its marks, so its centre is a mean and needn't be a level. Weight in a distant band can pull a mark far out, and the centre too.", "Densities of states are of both spins, and are converged to about 5%, except beside narrow peaks and in dips. Those at the Fermi level are averaged over about 0.1 eV, so beside a steep edge they take in its tail.", "The rest of the states lies in shells that aren't named, such as most elements' outer s, or in no orbital, as between the atoms. Most metals' empty p shells aren't projected on, so their neighbours' counts and shares take in part of that weight.", "The remaining notes are on the crystal's structure and ground state.", "r²SCAN puts the magnetic metals Cr, Fe and Co too low in energy beside many of their compounds, so one that has been made can seem unstable, most of all where that element is among its competing phases.", "r²SCAN can give a metal moments that are too large, or that the real one lacks, and can choose the wrong order."], "caution": "The crystal's structure or ground state is in some doubt; see the notes after the results.", "structure": {"cell": {"a": 2.942, "b": 4.034, "c": 8.215}, "sites": [["Fe", "2a", 0, 0, 0], ["Fe", "4l", 0, 0.5, 0.2437], ["Zn", "2d", 0, 0, 0.5]], "relaxed_in": "r²SCAN", "starting_structure": "a calculated one from the Materials Project"}, "values": {"filled_shells": {"Fe 3d": {"electrons_per_atom": 6.8, "centre_eV": -2.5, "lower_mark_eV": -4.5, "upper_mark_eV": -0.8}, "Zn 3d": {"electrons_per_atom": 10.0, "centre_eV": -7.71, "lower_mark_eV": -8.3, "upper_mark_eV": -7.1}}, "states_at_the_fermi_level_per_eV_per_atom": 0.36, "mean_states_per_eV_per_atom_in_ranges_from_the_fermi_level": {"−1.5 to 0 eV": 0.99, "−0.3 to 0 eV": 0.47, "0 to 0.3 eV": 0.47, "0 to 1.5 eV": 0.48}, "shares_at_the_fermi_level_percent": {"Fe 3d": 75, "Zn 3d": 1, "the rest": 25}, "states_at_the_fermi_level_per_eV_per_atom_of_its_element": {"Fe 3d": 0.36, "Zn 3d": 0.008}}, "ground_state": {"method": "r²SCAN", "program": "our DFT code", "energy_above_hull_meV_per_atom": 10, "magnetic_order": "antiferromagnetic", "kind_of_order_is_decided_in_this_method": false}, "notes_on_the_results": {"notes": ["Within 1.5 eV of the Fermi level the density of states, per eV and atom and averaged over about 0.1 eV, is highest (1.27) at the lower end of that range. Within 1.5 eV of the Fermi level it is lowest (0.35) at +1.00 eV.", "The remaining notes are on the crystal's structure and ground state.", "The magnetic order is undecided, since the lowest states are too close to rank with confidence."]}, "run_times": {"this_property": ["Our DFT code, r²SCAN single point with density of states (8 atoms, 675 k-points, 2,916-point k-mesh for the density of states, spin-polarised): 31 s on 16 vCPUs (AMD EPYC)."]}}